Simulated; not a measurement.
{"material": "amorphous P₀.₉Al₀.₁O₂.₄ on GaN", "family": "amorphous insulators on GaN and silicon carbide", "design": {"channel": "GaN", "host": "P", "guest": "Al", "share": 0.1, "nitrogen": 0}, "what": "one periodic stack of amorphous P₀.₉Al₀.₁O₂.₄ and GaN(0001), with two interfaces", "formula": "Al3Ga120H18N120O91P31", "method": "Quenched from the melt with the learned potential PET-MAD, and partly relaxed in r²SCAN with the channel's inner planes held. The barriers use this stack's line-up, HSE06 edges for the channel, and dielectric-dependent PBE0 edges for the vibrating glass. The channel is two mirrored halves, whose backs are capped with hydrogen and face each other across a gap.", "check_against_measurements": {"summary": "Barriers for holes were compared with 18 photoemission values from three groups, mostly of simple oxides on GaN. A change of insulator within one group's values was 0.63 eV off, against 1.03 eV for predicting no change, but among the metal oxides alone it was hardly better than predicting no change. Barriers for electrons failed the same check (1.6 eV off, no better than no change), and oxynitrides, the interface's own dipole and the other properties are unchecked.", "properties": {"barrier for holes": {"bar": "missed, with an error in a change of 0.63 eV, where 0.5 was allowed and predicting no change gives 1.03", "least_change_taken_as_resolved": "0.65 eV"}}, "failed": {"barrier for electrons": "an error in a change of 1.63 eV, against a bar of 0.50 and 1.60 for predicting no change"}}, "known_limit": "Against 12 measured cases on GaN and SiC, ten of this method's conduction edges were within about 0.8 eV, as often high as low. MgO's was about 3 eV too low, and that of an oxide of Al and Ti 1.5 eV too high. So a change in the barrier for electrons between insulators was no better than predicting none.", "caveats": ["By our own rule, a cell is partly crystallised if its cations' strongest Bragg peak is over half a perfect crystal's. Glassy ones have 0.15 to 0.4 of it, and some lie between.", "The hybrid's gaps of these glasses can miss those of real films by about 2 eV either way. Silica's is 9.9 eV against a measured 8.9 (Afanas'ev and Stesmans, 2000), and MgO's barriers on GaN are 2.3 eV for holes and 0.1 for electrons, against a measured 1.2 and 2.8 (Supardan and colleagues, 2019)."], "quench_ps": 13.8, "partly_crystallised": false, "strongest_bragg_peak_of_the_cations": 0.266, "barriers_ev": {"electrons": 4.685, "holes": 1.513}, "r2scan_gap_at_one_k_point_ev": 0.606, "largest_force_left_ev_angstrom": 0.231, "structure_from_learned_potential": {"lattice_angstrom": [[9.567, 5.524, 0.0], [-9.567, 5.524, 0.0], [0.0, 0.0, 51.216]], "sites_fractional": [["Ga", 0.9894, 0.4919, 0.5474], ["Ga", 0.1684, 0.8261, 0.5477], ["Ga", 0.9867, 0.9874, 0.548], ["Ga", 0.1687, 0.3395, 0.5471], ["Ga", 0.3409, 0.6731, 0.5467], ["Ga", 0.3302, 0.1646, 0.5461], ["Ga", 0.5046, 0.5039, 0.5468], ["Ga", 0.688, 0.8416, 0.5509], ["Ga", 0.5036, 0.0028, 0.5486], ["Ga", 0.6673, 0.3395, 0.5465], ["Ga", 0.8373, 0.6889, 0.5516], ["Ga", 0.8376, 0.1679, 0.5442], ["N", 0.1641, 0.6573, 0.5359], ["N", 0.3335, 0.9964, 0.5357], ["N", 0.1598, 0.1644, 0.5378], ["N", 0.3377, 0.5033, 0.5355], ["N", 0.5088, 0.84, 0.5361], ["N", 0.4968, 0.3341, 0.5345], ["N", 0.6663, 0.6686, 0.5352], ["N", 0.8339, 0.0055, 0.5329], ["N", 0.6691, 0.1708, 0.5356], ["N", 0.8334, 0.5082, 0.5363], ["N", 0.0114, 0.8332, 0.5347], ["N", 0.0038, 0.3371, 0.5342], ["Ga", 0.166, 0.6652, 0.4973], ["Ga", 0.3332, 0.9984, 0.4972], ["Ga", 0.1644, 0.1655, 0.4977], ["Ga", 0.3348, 0.5011, 0.497], ["Ga", 0.503, 0.8352, 0.498], ["Ga", 0.5, 0.3342, 0.4966], ["Ga", 0.6678, 0.6681, 0.4976], ["Ga", 0.8323, 0.9991, 0.4962], ["Ga", 0.6663, 0.1667, 0.4971], ["Ga", 0.8336, 0.5025, 0.4979], ["Ga", 0.0007, 0.8321, 0.4973], ["Ga", 0.0007, 0.3344, 0.4963], ["N", 0.0, 0.5, 0.4846], ["N", 0.1667, 0.8333, 0.4846], ["N", 0.0, 0.0, 0.4846], ["N", 0.1667, 0.3333, 0.4846], ["N", 0.3333, 0.6667, 0.4846], ["N", 0.3333, 0.1667, 0.4846], ["N", 0.5, 0.5, 0.4846], ["N", 0.6667, 0.8333, 0.4846], ["N", 0.5, 0.0, 0.4846], ["N", 0.6667, 0.3333, 0.4846], ["N", 0.8333, 0.6667, 0.4846], ["N", 0.8333, 0.1667, 0.4846], ["Ga", 0.0, 0.5, 0.4464], ["Ga", 0.1667, 0.8333, 0.4464], ["Ga", 0.0, 0.0, 0.4464], ["Ga", 0.1667, 0.3333, 0.4464], ["Ga", 0.3333, 0.6667, 0.4464], ["Ga", 0.3333, 0.1667, 0.4464], ["Ga", 0.5, 0.5, 0.4464], ["Ga", 0.6667, 0.8333, 0.4464], ["Ga", 0.5, 0.0, 0.4464], ["Ga", 0.6667, 0.3333, 0.4464], ["Ga", 0.8333, 0.6667, 0.4464], ["Ga", 0.8333, 0.1667, 0.4464], ["N", 0.1667, 0.6667, 0.4339], ["N", 0.3333, 1.0, 0.4339], ["N", 0.1667, 0.1667, 0.4339], ["N", 0.3333, 0.5, 0.4339], ["N", 0.5, 0.8333, 0.4339], ["N", 0.5, 0.3333, 0.4339], ["N", 0.6667, 0.6667, 0.4339], ["N", 0.8333, 1.0, 0.4339], ["N", 0.6667, 0.1667, 0.4339], ["N", 0.8333, 0.5, 0.4339], ["N", 0.0, 0.8333, 0.4339], ["N", 1.0, 0.3333, 0.4339], ["Ga", 0.1667, 0.6667, 0.3957], ["Ga", 0.3333, 1.0, 0.3957], ["Ga", 0.1667, 0.1667, 0.3957], ["Ga", 0.3333, 0.5, 0.3957], ["Ga", 0.5, 0.8333, 0.3957], ["Ga", 0.5, 0.3333, 0.3957], ["Ga", 0.6667, 0.6667, 0.3957], ["Ga", 0.8333, 1.0, 0.3957], ["Ga", 0.6667, 0.1667, 0.3957], ["Ga", 0.8333, 0.5, 0.3957], ["Ga", 0.0, 0.8333, 0.3957], ["Ga", 1.0, 0.3333, 0.3957], ["N", 0.0, 0.5, 0.3832], ["N", 0.1667, 0.8333, 0.3832], ["N", 0.0, 0.0, 0.3832], ["N", 0.1667, 0.3333, 0.3832], ["N", 0.3333, 0.6667, 0.3832], ["N", 0.3333, 0.1667, 0.3832], ["N", 0.5, 0.5, 0.3832], ["N", 0.6667, 0.8333, 0.3832], ["N", 0.5, 0.0, 0.3832], ["N", 0.6667, 0.3333, 0.3832], ["N", 0.8333, 0.6667, 0.3832], ["N", 0.8333, 0.1667, 0.3832], ["Ga", 0.0, 0.5, 0.345], ["Ga", 0.1667, 0.8333, 0.345], ["Ga", 0.0, 0.0, 0.345], ["Ga", 0.1667, 0.3333, 0.345], ["Ga", 0.3333, 0.6667, 0.345], ["Ga", 0.3333, 0.1667, 0.345], ["Ga", 0.5, 0.5, 0.345], ["Ga", 0.6667, 0.8333, 0.345], ["Ga", 0.5, 0.0, 0.345], ["Ga", 0.6667, 0.3333, 0.345], ["Ga", 0.8333, 0.6667, 0.345], ["Ga", 0.8333, 0.1667, 0.345], ["N", 0.1667, 0.6667, 0.3325], ["N", 0.3333, 1.0, 0.3325], ["N", 0.1667, 0.1667, 0.3325], ["N", 0.3333, 0.5, 0.3325], ["N", 0.5, 0.8333, 0.3325], ["N", 0.5, 0.3333, 0.3325], ["N", 0.6667, 0.6667, 0.3325], ["N", 0.8333, 1.0, 0.3325], ["N", 0.6667, 0.1667, 0.3325], ["N", 0.8333, 0.5, 0.3325], ["N", 0.0, 0.8333, 0.3325], ["N", 1.0, 0.3333, 0.3325], ["H", 0.3333, 1.0, 0.3126], ["H", 0.1667, 0.1667, 0.3126], ["H", 0.3333, 0.5, 0.3126], ["H", 0.5, 0.8333, 0.3126], ["H", 0.6667, 0.6667, 0.3126], ["H", 0.6667, 0.1667, 0.3126], ["H", 0.8333, 0.5, 0.3126], ["H", 0.0, 0.8333, 0.3126], ["H", 1.0, 0.3333, 0.3126], ["Ga", 0.9962, 0.4967, 0.9997], ["Ga", 0.1619, 0.8327, 0.9989], ["Ga", 0.999, 0.9969, 0.9996], ["Ga", 0.1644, 0.33, 0.0005], ["Ga", 0.3273, 0.6636, 0.0013], ["Ga", 0.3269, 0.1591, 0.9993], ["Ga", 0.4928, 0.4973, 0.0038], ["Ga", 0.6628, 0.8308, 0.001], ["Ga", 0.4999, 0.9936, 0.9992], ["Ga", 0.665, 0.3263, 0.0009], ["Ga", 0.8215, 0.6578, 0.9996], ["Ga", 0.833, 0.1647, 0.002], ["N", 0.1593, 0.6648, 0.012], ["N", 0.3344, 0.9956, 0.012], ["N", 0.1642, 0.1651, 0.013], ["N", 0.3265, 0.4976, 0.0137], ["N", 0.4956, 0.8278, 0.0131], ["N", 0.4968, 0.3281, 0.0115], ["N", 0.6633, 0.6651, 0.0132], ["N", 0.8321, 0.997, 0.0122], ["N", 0.6628, 0.1597, 0.0133], ["N", 0.829, 0.4975, 0.0123], ["N", 0.9893, 0.8241, 0.0119], ["N", 0.0005, 0.3333, 0.0131], ["Ga", 0.1651, 0.6669, 0.0503], ["Ga", 0.3338, 0.9992, 0.0501], ["Ga", 0.1665, 0.1666, 0.0507], ["Ga", 0.3316, 0.4998, 0.0514], ["Ga", 0.4994, 0.8331, 0.0509], ["Ga", 0.4993, 0.3312, 0.0505], ["Ga", 0.6677, 0.6675, 0.0513], ["Ga", 0.8341, 0.9998, 0.0506], ["Ga", 0.6656, 0.1651, 0.051], ["Ga", 0.8334, 0.5003, 0.0506], ["Ga", 0.9987, 0.8321, 0.0502], ["Ga", 0.0008, 0.334, 0.0509], ["N", 0.0, 0.5, 0.0632], ["N", 0.1667, 0.8333, 0.0632], ["N", 0.0, 0.0, 0.0632], ["N", 0.1667, 0.3333, 0.0632], ["N", 0.3333, 0.6667, 0.0632], ["N", 0.3333, 0.1667, 0.0632], ["N", 0.5, 0.5, 0.0632], ["N", 0.6667, 0.8333, 0.0632], ["N", 0.5, 0.0, 0.0632], ["N", 0.6667, 0.3333, 0.0632], ["N", 0.8333, 0.6667, 0.0632], ["N", 0.8333, 0.1667, 0.0632], ["Ga", 0.0, 0.5, 0.1014], ["Ga", 0.1667, 0.8333, 0.1014], ["Ga", 0.0, 0.0, 0.1014], ["Ga", 0.1667, 0.3333, 0.1014], ["Ga", 0.3333, 0.6667, 0.1014], ["Ga", 0.3333, 0.1667, 0.1014], ["Ga", 0.5, 0.5, 0.1014], ["Ga", 0.6667, 0.8333, 0.1014], ["Ga", 0.5, 0.0, 0.1014], ["Ga", 0.6667, 0.3333, 0.1014], ["Ga", 0.8333, 0.6667, 0.1014], ["Ga", 0.8333, 0.1667, 0.1014], ["N", 0.1667, 0.6667, 0.1139], ["N", 0.3333, 1.0, 0.1139], ["N", 0.1667, 0.1667, 0.1139], ["N", 0.3333, 0.5, 0.1139], ["N", 0.5, 0.8333, 0.1139], ["N", 0.5, 0.3333, 0.1139], ["N", 0.6667, 0.6667, 0.1139], ["N", 0.8333, 1.0, 0.1139], ["N", 0.6667, 0.1667, 0.1139], ["N", 0.8333, 0.5, 0.1139], ["N", 0.0, 0.8333, 0.1139], ["N", 1.0, 0.3333, 0.1139], ["Ga", 0.1667, 0.6667, 0.1521], ["Ga", 0.3333, 1.0, 0.1521], ["Ga", 0.1667, 0.1667, 0.1521], ["Ga", 0.3333, 0.5, 0.1521], ["Ga", 0.5, 0.8333, 0.1521], ["Ga", 0.5, 0.3333, 0.1521], ["Ga", 0.6667, 0.6667, 0.1521], ["Ga", 0.8333, 1.0, 0.1521], ["Ga", 0.6667, 0.1667, 0.1521], ["Ga", 0.8333, 0.5, 0.1521], ["Ga", 0.0, 0.8333, 0.1521], ["Ga", 1.0, 0.3333, 0.1521], ["N", 0.0, 0.5, 0.1646], ["N", 0.1667, 0.8333, 0.1646], ["N", 0.0, 0.0, 0.1646], ["N", 0.1667, 0.3333, 0.1646], ["N", 0.3333, 0.6667, 0.1646], ["N", 0.3333, 0.1667, 0.1646], ["N", 0.5, 0.5, 0.1646], ["N", 0.6667, 0.8333, 0.1646], ["N", 0.5, 0.0, 0.1646], ["N", 0.6667, 0.3333, 0.1646], ["N", 0.8333, 0.6667, 0.1646], ["N", 0.8333, 0.1667, 0.1646], ["Ga", 0.0, 0.5, 0.2028], ["Ga", 0.1667, 0.8333, 0.2028], ["Ga", 0.0, 0.0, 0.2028], ["Ga", 0.1667, 0.3333, 0.2028], ["Ga", 0.3333, 0.6667, 0.2028], ["Ga", 0.3333, 0.1667, 0.2028], ["Ga", 0.5, 0.5, 0.2028], ["Ga", 0.6667, 0.8333, 0.2028], ["Ga", 0.5, 0.0, 0.2028], ["Ga", 0.6667, 0.3333, 0.2028], ["Ga", 0.8333, 0.6667, 0.2028], ["Ga", 0.8333, 0.1667, 0.2028], ["N", 0.1667, 0.6667, 0.2153], ["N", 0.3333, 1.0, 0.2153], ["N", 0.1667, 0.1667, 0.2153], ["N", 0.3333, 0.5, 0.2153], ["N", 0.5, 0.8333, 0.2153], ["N", 0.5, 0.3333, 0.2153], ["N", 0.6667, 0.6667, 0.2153], ["N", 0.8333, 1.0, 0.2153], ["N", 0.6667, 0.1667, 0.2153], ["N", 0.8333, 0.5, 0.2153], ["N", 0.0, 0.8333, 0.2153], ["N", 1.0, 0.3333, 0.2153], ["H", 0.3333, 1.0, 0.2353], ["H", 0.1667, 0.1667, 0.2353], ["H", 0.3333, 0.5, 0.2353], ["H", 0.5, 0.8333, 0.2353], ["H", 0.6667, 0.6667, 0.2353], ["H", 0.6667, 0.1667, 0.2353], ["H", 0.8333, 0.5, 0.2353], ["H", 0.0, 0.8333, 0.2353], ["H", 1.0, 0.3333, 0.2353], ["O", 0.3481, 0.724, 0.5821], ["O", 0.3057, 0.8285, 0.6235], ["O", 0.2498, 0.5727, 0.7052], ["O", 0.3522, 0.8234, 0.7231], ["O", 0.1578, 0.0054, 0.9238], ["P", 0.6573, 0.5754, 0.6002], ["O", 0.1493, 0.7739, 0.5846], ["O", 0.8554, 0.8558, 0.5704], ["O", 0.7113, 0.002, 0.9282], ["O", 0.8246, 0.2959, 0.9259], ["O", 0.6278, 0.8412, 0.7502], ["Al", 0.8557, 0.019, 0.8046], ["O", 0.3526, 0.1685, 0.5821], ["O", 0.2797, 0.8496, 0.8237], ["P", 0.2448, 0.7361, 0.5998], ["O", 0.866, 0.6356, 0.7323], ["O", 0.5876, 0.0252, 0.6462], ["P", 0.3646, 0.7347, 0.7037], ["P", 0.6093, 0.1633, 0.8338], ["O", 0.9608, 0.4602, 0.9639], ["P", 0.6428, 0.8264, 0.6129], ["O", 0.0499, 0.8301, 0.8033], ["O", 0.7115, 0.2686, 0.8096], ["O", 0.2625, 0.5266, 0.9267], ["O", 0.7592, 0.9671, 0.6253], ["O", 0.5591, 0.5661, 0.9221], ["O", 0.0434, 0.0214, 0.7297], ["O", 0.308, 0.3366, 0.9227], ["P", 0.195, 0.3693, 0.9351], ["O", 0.2687, 0.4305, 0.797], ["O", 0.3614, 0.4353, 0.7177], ["O", 0.0184, 0.3273, 0.6175], ["O", 0.7417, 0.5977, 0.9616], ["P", 0.5988, 0.9052, 0.9471], ["O", 0.0097, 0.0358, 0.7923], ["O", 0.2922, 0.1291, 0.9647], ["P", 0.8902, 0.2748, 0.5979], ["O", 0.4345, 0.274, 0.7071], ["O", 0.525, 0.5291, 0.5842], ["P", 0.1832, 0.072, 0.7394], ["O", 0.4923, 0.0451, 0.5852], ["O", 0.6352, 0.3377, 0.6616], ["O", 0.8006, 0.1205, 0.7858], ["P", 0.1576, 0.9991, 0.9522], ["O", 0.538, 0.3702, 0.9395], ["O", 0.4875, 0.5245, 0.9683], ["O", 0.7037, 0.6701, 0.763], ["O", 0.7689, 0.3331, 0.7416], ["O", 0.7353, 0.7567, 0.7171], ["O", 0.4178, 0.3517, 0.6483], ["P", 0.8637, 0.1683, 0.8557], ["P", 0.743, 0.0895, 0.641], ["P", 0.1121, 0.9824, 0.7941], ["P", 0.3583, 0.505, 0.7754], ["O", 0.294, 0.5475, 0.7519], ["P", 0.2338, 0.455, 0.7251], ["O", 0.9738, 0.3072, 0.8482], ["O", 0.5425, 0.1323, 0.7204], ["O", 0.5143, 0.7694, 0.6299], ["Al", 0.8643, 0.1632, 0.9165], ["O", 0.6573, 0.8339, 0.9649], ["O", 0.1958, 0.297, 0.6713], ["Al", 0.4385, 0.8591, 0.6464], ["O", 0.5182, 0.289, 0.7519], ["O", 0.4947, 0.1812, 0.842], ["P", 0.2477, 0.2904, 0.6456], ["O", 0.095, 0.337, 0.7275], ["O", 0.8495, 0.1978, 0.9665], ["O", 0.3673, 0.7682, 0.6747], ["P", 0.8326, 0.3206, 0.9552], ["P", 0.6783, 0.1392, 0.7917], ["P", 0.1741, 0.8874, 0.8301], ["O", 0.6987, 0.3116, 0.9659], ["O", 0.2287, 0.7355, 0.9222], ["P", 0.4109, 0.1217, 0.7049], ["O", 0.0265, 0.003, 0.9646], ["O", 0.7099, 0.9722, 0.7066], ["O", 0.5782, 0.0336, 0.8133], ["O", 0.906, 0.4002, 0.5829], ["O", 0.598, 0.4981, 0.7251], ["P", 0.6207, 0.2374, 0.7437], ["O", 0.8396, 0.0463, 0.8373], ["O", 0.7635, 0.201, 0.6168], ["O", 0.1892, 0.1864, 0.6247], ["O", 0.097, 0.874, 0.854], ["O", 0.4842, 0.3582, 0.8881], ["O", 0.1555, 0.5788, 0.6117], ["O", 0.7074, 0.1606, 0.8549], ["O", 0.2236, 0.0508, 0.8157], ["O", 0.1957, 0.4178, 0.5817], ["O", 0.5035, 0.7209, 0.7084], ["P", 0.4361, 0.3608, 0.7345], ["O", 0.0559, 0.271, 0.923], ["P", 0.5457, 0.3375, 0.6411], ["O", 0.4883, 0.6587, 0.7844], ["O", 0.7819, 0.5946, 0.585], ["P", 0.4654, 0.3963, 0.914], ["O", 0.1869, 0.0048, 0.7672], ["O", 0.4467, 0.4473, 0.7623], ["O", 0.6951, 0.7165, 0.6155], ["O", 0.7218, 0.8483, 0.7953], ["O", 0.8571, 0.1197, 0.884], ["P", 0.5973, 0.5279, 0.9501], ["P", 0.307, 0.6857, 0.9366], ["O", 0.4901, 0.203, 0.6223], ["P", 0.4874, 0.1781, 0.592], ["O", 0.5365, 0.9778, 0.9635], ["P", 0.651, 0.8367, 0.7186], ["O", 0.2817, 0.0317, 0.7235], ["O", 0.2715, 0.4488, 0.6297], ["O", 0.6195, 0.8496, 0.5849], ["O", 0.8508, 0.1563, 0.6603], ["O", 0.4757, 0.7807, 0.9309], ["O", 0.3948, 0.0638, 0.6789], ["O", 0.1527, 0.8652, 0.9645], ["O", 0.1919, 0.3551, 0.9644], ["O", 0.6185, 0.3062, 0.5817], ["P", 0.7335, 0.6306, 0.7334], ["O", 0.886, 0.1637, 0.5798], ["P", 0.1704, 0.4438, 0.6095], ["P", 0.6372, 0.7549, 0.7736], ["O", 0.6341, 0.4732, 0.6229], ["O", 0.2991, 0.6699, 0.9663], ["O", 0.5886, 0.1249, 0.7677], ["O", 0.2783, 0.2314, 0.7447]]}, "structure_after_r2scan": {"lattice_angstrom": [[9.567, 5.524, 0.0], [-9.567, 5.524, 0.0], [0.0, 0.0, 51.216]], "sites_fractional": [["Ga", 0.9872, 0.4909, 0.5471], ["Ga", 0.1689, 0.828, 0.5479], ["Ga", 0.9865, 0.988, 0.5482], ["Ga", 0.1674, 0.3404, 0.5477], ["Ga", 0.3395, 0.673, 0.5477], ["Ga", 0.33, 0.1648, 0.5467], ["Ga", 0.5054, 0.5033, 0.5473], ["Ga", 0.688, 0.8408, 0.5511], ["Ga", 0.5031, 0.0021, 0.5485], ["Ga", 0.6673, 0.3385, 0.5464], ["Ga", 0.838, 0.6901, 0.5515], ["Ga", 0.837, 0.1673, 0.5442], ["N", 0.1632, 0.6579, 0.5363], ["N", 0.3337, 0.9975, 0.5356], ["N", 0.1601, 0.1657, 0.5381], ["N", 0.3379, 0.5038, 0.5362], ["N", 0.5074, 0.8388, 0.5363], ["N", 0.4962, 0.3336, 0.5346], ["N", 0.6661, 0.668, 0.5352], ["N", 0.8333, 0.0049, 0.5328], ["N", 0.6687, 0.17, 0.5354], ["N", 0.832, 0.5076, 0.5359], ["N", 0.0118, 0.8342, 0.5347], ["N", 0.0029, 0.3365, 0.5341], ["Ga", 0.166, 0.6654, 0.4976], ["Ga", 0.3332, 0.9987, 0.4973], ["Ga", 0.1645, 0.1657, 0.498], ["Ga", 0.3349, 0.5013, 0.4974], ["Ga", 0.5027, 0.835, 0.4982], ["Ga", 0.4997, 0.3341, 0.4968], ["Ga", 0.6676, 0.6679, 0.4977], ["Ga", 0.8322, 0.999, 0.4961], ["Ga", 0.6662, 0.1665, 0.4971], ["Ga", 0.8334, 0.5025, 0.4978], ["Ga", 0.0008, 0.8322, 0.4973], ["Ga", 0.0007, 0.3343, 0.4964], ["N", 0.0, 0.5, 0.4846], ["N", 0.1667, 0.8333, 0.4846], ["N", 0.0, 0.0, 0.4846], ["N", 0.1667, 0.3333, 0.4846], ["N", 0.3333, 0.6667, 0.4846], ["N", 0.3333, 0.1667, 0.4846], ["N", 0.5, 0.5, 0.4846], ["N", 0.6667, 0.8333, 0.4846], ["N", 0.5, 0.0, 0.4846], ["N", 0.6667, 0.3333, 0.4846], ["N", 0.8333, 0.6667, 0.4846], ["N", 0.8333, 0.1667, 0.4846], ["Ga", 0.0, 0.5, 0.4464], ["Ga", 0.1667, 0.8333, 0.4464], ["Ga", 0.0, 0.0, 0.4464], ["Ga", 0.1667, 0.3333, 0.4464], ["Ga", 0.3333, 0.6667, 0.4464], ["Ga", 0.3333, 0.1667, 0.4464], ["Ga", 0.5, 0.5, 0.4464], ["Ga", 0.6667, 0.8333, 0.4464], ["Ga", 0.5, 0.0, 0.4464], ["Ga", 0.6667, 0.3333, 0.4464], ["Ga", 0.8333, 0.6667, 0.4464], ["Ga", 0.8333, 0.1667, 0.4464], ["N", 0.1667, 0.6667, 0.4339], ["N", 0.3333, 1.0, 0.4339], ["N", 0.1667, 0.1667, 0.4339], ["N", 0.3333, 0.5, 0.4339], ["N", 0.5, 0.8333, 0.4339], ["N", 0.5, 0.3333, 0.4339], ["N", 0.6667, 0.6667, 0.4339], ["N", 0.8333, 1.0, 0.4339], ["N", 0.6667, 0.1667, 0.4339], ["N", 0.8333, 0.5, 0.4339], ["N", 0.0, 0.8333, 0.4339], ["N", 1.0, 0.3333, 0.4339], ["Ga", 0.1667, 0.6667, 0.3957], ["Ga", 0.3333, 1.0, 0.3957], ["Ga", 0.1667, 0.1667, 0.3957], ["Ga", 0.3333, 0.5, 0.3957], ["Ga", 0.5, 0.8333, 0.3957], ["Ga", 0.5, 0.3333, 0.3957], ["Ga", 0.6667, 0.6667, 0.3957], ["Ga", 0.8333, 1.0, 0.3957], ["Ga", 0.6667, 0.1667, 0.3957], ["Ga", 0.8333, 0.5, 0.3957], ["Ga", 0.0, 0.8333, 0.3957], ["Ga", 1.0, 0.3333, 0.3957], ["N", 0.0, 0.5, 0.3832], ["N", 0.1667, 0.8333, 0.3832], ["N", 0.0, 0.0, 0.3832], ["N", 0.1667, 0.3333, 0.3832], ["N", 0.3333, 0.6667, 0.3832], ["N", 0.3333, 0.1667, 0.3832], ["N", 0.5, 0.5, 0.3832], ["N", 0.6667, 0.8333, 0.3832], ["N", 0.5, 0.0, 0.3832], ["N", 0.6667, 0.3333, 0.3832], ["N", 0.8333, 0.6667, 0.3832], ["N", 0.8333, 0.1667, 0.3832], ["Ga", 0.0, 0.5, 0.345], ["Ga", 0.1667, 0.8333, 0.345], ["Ga", 0.0, 0.0, 0.345], ["Ga", 0.1667, 0.3333, 0.345], ["Ga", 0.3333, 0.6667, 0.345], ["Ga", 0.3333, 0.1667, 0.345], ["Ga", 0.5, 0.5, 0.345], ["Ga", 0.6667, 0.8333, 0.345], ["Ga", 0.5, 0.0, 0.345], ["Ga", 0.6667, 0.3333, 0.345], ["Ga", 0.8333, 0.6667, 0.345], ["Ga", 0.8333, 0.1667, 0.345], ["N", 0.1667, 0.6667, 0.3325], ["N", 0.3333, 1.0, 0.3325], ["N", 0.1667, 0.1667, 0.3325], ["N", 0.3333, 0.5, 0.3325], ["N", 0.5, 0.8333, 0.3325], ["N", 0.5, 0.3333, 0.3325], ["N", 0.6667, 0.6667, 0.3325], ["N", 0.8333, 1.0, 0.3325], ["N", 0.6667, 0.1667, 0.3325], ["N", 0.8333, 0.5, 0.3325], ["N", 0.0, 0.8333, 0.3325], ["N", 1.0, 0.3333, 0.3325], ["H", 0.3333, 1.0, 0.3126], ["H", 0.1667, 0.1667, 0.3126], ["H", 0.3333, 0.5, 0.3126], ["H", 0.5, 0.8333, 0.3126], ["H", 0.6667, 0.6667, 0.3126], ["H", 0.6667, 0.1667, 0.3126], ["H", 0.8333, 0.5, 0.3126], ["H", 0.0, 0.8333, 0.3126], ["H", 1.0, 0.3333, 0.3126], ["Ga", 0.9994, 0.4986, 0.9995], ["Ga", 0.1654, 0.8356, 0.9985], ["Ga", 0.002, 0.9994, 0.9995], ["Ga", 0.1681, 0.3325, 0.9996], ["Ga", 0.3309, 0.6659, 0.0011], ["Ga", 0.3305, 0.1617, 0.9994], ["Ga", 0.497, 0.4992, 0.0033], ["Ga", 0.6658, 0.8328, 0.0007], ["Ga", 0.5039, 0.9958, 0.9988], ["Ga", 0.6693, 0.3284, 0.0003], ["Ga", 0.8254, 0.6608, 0.9991], ["Ga", 0.8365, 0.167, 0.0019], ["N", 0.1626, 0.6671, 0.0117], ["N", 0.3379, 0.9976, 0.0119], ["N", 0.1676, 0.168, 0.013], ["N", 0.3303, 0.4994, 0.0133], ["N", 0.499, 0.8302, 0.013], ["N", 0.5011, 0.3302, 0.0114], ["N", 0.6666, 0.6675, 0.0131], ["N", 0.8349, 0.9991, 0.0122], ["N", 0.6661, 0.162, 0.0131], ["N", 0.8323, 0.4997, 0.0121], ["N", 0.993, 0.8269, 0.0118], ["N", 0.0046, 0.3357, 0.013], ["Ga", 0.1654, 0.6672, 0.0502], ["Ga", 0.3343, 0.9994, 0.05], ["Ga", 0.1668, 0.1672, 0.0506], ["Ga", 0.3318, 0.4997, 0.0511], ["Ga", 0.4999, 0.8335, 0.0508], ["Ga", 0.4999, 0.3315, 0.0504], ["Ga", 0.668, 0.6678, 0.051], ["Ga", 0.8342, 1.0, 0.0505], ["Ga", 0.6658, 0.1654, 0.0509], ["Ga", 0.8336, 0.5007, 0.0504], ["Ga", 0.9989, 0.8322, 0.05], ["Ga", 0.0015, 0.3343, 0.0508], ["N", 0.0, 0.5, 0.0632], ["N", 0.1667, 0.8333, 0.0632], ["N", 0.0, 0.0, 0.0632], ["N", 0.1667, 0.3333, 0.0632], ["N", 0.3333, 0.6667, 0.0632], ["N", 0.3333, 0.1667, 0.0632], ["N", 0.5, 0.5, 0.0632], ["N", 0.6667, 0.8333, 0.0632], ["N", 0.5, 0.0, 0.0632], ["N", 0.6667, 0.3333, 0.0632], ["N", 0.8333, 0.6667, 0.0632], ["N", 0.8333, 0.1667, 0.0632], ["Ga", 0.0, 0.5, 0.1014], ["Ga", 0.1667, 0.8333, 0.1014], ["Ga", 0.0, 0.0, 0.1014], ["Ga", 0.1667, 0.3333, 0.1014], ["Ga", 0.3333, 0.6667, 0.1014], ["Ga", 0.3333, 0.1667, 0.1014], ["Ga", 0.5, 0.5, 0.1014], ["Ga", 0.6667, 0.8333, 0.1014], ["Ga", 0.5, 0.0, 0.1014], ["Ga", 0.6667, 0.3333, 0.1014], ["Ga", 0.8333, 0.6667, 0.1014], ["Ga", 0.8333, 0.1667, 0.1014], ["N", 0.1667, 0.6667, 0.1139], ["N", 0.3333, 1.0, 0.1139], ["N", 0.1667, 0.1667, 0.1139], ["N", 0.3333, 0.5, 0.1139], ["N", 0.5, 0.8333, 0.1139], ["N", 0.5, 0.3333, 0.1139], ["N", 0.6667, 0.6667, 0.1139], ["N", 0.8333, 1.0, 0.1139], ["N", 0.6667, 0.1667, 0.1139], ["N", 0.8333, 0.5, 0.1139], ["N", 0.0, 0.8333, 0.1139], ["N", 1.0, 0.3333, 0.1139], ["Ga", 0.1667, 0.6667, 0.1521], ["Ga", 0.3333, 1.0, 0.1521], ["Ga", 0.1667, 0.1667, 0.1521], ["Ga", 0.3333, 0.5, 0.1521], ["Ga", 0.5, 0.8333, 0.1521], ["Ga", 0.5, 0.3333, 0.1521], ["Ga", 0.6667, 0.6667, 0.1521], ["Ga", 0.8333, 1.0, 0.1521], ["Ga", 0.6667, 0.1667, 0.1521], ["Ga", 0.8333, 0.5, 0.1521], ["Ga", 0.0, 0.8333, 0.1521], ["Ga", 1.0, 0.3333, 0.1521], ["N", 0.0, 0.5, 0.1646], ["N", 0.1667, 0.8333, 0.1646], ["N", 0.0, 0.0, 0.1646], ["N", 0.1667, 0.3333, 0.1646], ["N", 0.3333, 0.6667, 0.1646], ["N", 0.3333, 0.1667, 0.1646], ["N", 0.5, 0.5, 0.1646], ["N", 0.6667, 0.8333, 0.1646], ["N", 0.5, 0.0, 0.1646], ["N", 0.6667, 0.3333, 0.1646], ["N", 0.8333, 0.6667, 0.1646], ["N", 0.8333, 0.1667, 0.1646], ["Ga", 0.0, 0.5, 0.2028], ["Ga", 0.1667, 0.8333, 0.2028], ["Ga", 0.0, 0.0, 0.2028], ["Ga", 0.1667, 0.3333, 0.2028], ["Ga", 0.3333, 0.6667, 0.2028], ["Ga", 0.3333, 0.1667, 0.2028], ["Ga", 0.5, 0.5, 0.2028], ["Ga", 0.6667, 0.8333, 0.2028], ["Ga", 0.5, 0.0, 0.2028], ["Ga", 0.6667, 0.3333, 0.2028], ["Ga", 0.8333, 0.6667, 0.2028], ["Ga", 0.8333, 0.1667, 0.2028], ["N", 0.1667, 0.6667, 0.2153], ["N", 0.3333, 1.0, 0.2153], ["N", 0.1667, 0.1667, 0.2153], ["N", 0.3333, 0.5, 0.2153], ["N", 0.5, 0.8333, 0.2153], ["N", 0.5, 0.3333, 0.2153], ["N", 0.6667, 0.6667, 0.2153], ["N", 0.8333, 1.0, 0.2153], ["N", 0.6667, 0.1667, 0.2153], ["N", 0.8333, 0.5, 0.2153], ["N", 0.0, 0.8333, 0.2153], ["N", 1.0, 0.3333, 0.2153], ["H", 0.3333, 1.0, 0.2353], ["H", 0.1667, 0.1667, 0.2353], ["H", 0.3333, 0.5, 0.2353], ["H", 0.5, 0.8333, 0.2353], ["H", 0.6667, 0.6667, 0.2353], ["H", 0.6667, 0.1667, 0.2353], ["H", 0.8333, 0.5, 0.2353], ["H", 0.0, 0.8333, 0.2353], ["H", 1.0, 0.3333, 0.2353], ["O", 0.3447, 0.7254, 0.5829], ["O", 0.3057, 0.8266, 0.6251], ["O", 0.2455, 0.5396, 0.7037], ["O", 0.3552, 0.784, 0.7248], ["O", 0.1622, 0.0147, 0.9238], ["P", 0.6641, 0.5737, 0.6007], ["O", 0.1577, 0.7914, 0.5851], ["O", 0.8549, 0.8561, 0.5703], ["O", 0.722, 0.0086, 0.9279], ["O", 0.8361, 0.2995, 0.9255], ["O", 0.6715, 0.8277, 0.7425], ["Al", 0.8228, 0.9745, 0.8049], ["O", 0.3521, 0.1648, 0.5827], ["O", 0.2238, 0.8013, 0.8322], ["P", 0.244, 0.743, 0.6005], ["O", 0.839, 0.5589, 0.7305], ["O", 0.5833, 0.0181, 0.6477], ["P", 0.3641, 0.699, 0.7041], ["P", 0.5692, 0.1082, 0.8372], ["O", 0.9683, 0.4634, 0.9636], ["P", 0.6382, 0.8191, 0.6135], ["O", 0.0169, 0.7972, 0.8049], ["O", 0.6607, 0.2129, 0.8121], ["O", 0.2713, 0.5348, 0.9261], ["O", 0.7538, 0.9615, 0.6255], ["O", 0.5716, 0.5831, 0.9222], ["O", 0.0077, 0.9599, 0.7356], ["O", 0.3236, 0.3494, 0.9222], ["P", 0.206, 0.3767, 0.934], ["O", 0.2976, 0.4543, 0.7989], ["O", 0.3411, 0.3908, 0.7167], ["O", 0.0016, 0.3332, 0.6173], ["O", 0.7523, 0.6072, 0.9613], ["P", 0.6083, 0.912, 0.9466], ["O", 0.9863, 0.0084, 0.794], ["O", 0.2981, 0.1349, 0.9647], ["P", 0.8757, 0.2683, 0.5974], ["O", 0.398, 0.2149, 0.7079], ["O", 0.5308, 0.5231, 0.5848], ["P", 0.1536, 0.026, 0.7429], ["O", 0.4933, 0.0427, 0.5851], ["O", 0.5792, 0.3321, 0.665], ["O", 0.7549, 0.069, 0.7876], ["P", 0.1625, 0.0063, 0.952], ["O", 0.5566, 0.3841, 0.9365], ["O", 0.4958, 0.5224, 0.9678], ["O", 0.6907, 0.6248, 0.7592], ["O", 0.7265, 0.2675, 0.746], ["O", 0.7218, 0.6854, 0.7114], ["O", 0.4086, 0.3641, 0.6339], ["P", 0.8378, 0.1329, 0.8536], ["P", 0.7371, 0.0834, 0.6411], ["P", 0.0868, 0.9531, 0.7977], ["P", 0.3481, 0.482, 0.7724], ["O", 0.2437, 0.4767, 0.7509], ["P", 0.21, 0.4082, 0.7218], ["O", 0.9289, 0.2641, 0.8404], ["O", 0.5062, 0.0754, 0.7227], ["O", 0.5096, 0.7629, 0.6303], ["Al", 0.8758, 0.1682, 0.9148], ["O", 0.6638, 0.838, 0.9645], ["O", 0.2139, 0.2763, 0.6674], ["Al", 0.4349, 0.8503, 0.6487], ["O", 0.4759, 0.2318, 0.7532], ["O", 0.4549, 0.1213, 0.8472], ["P", 0.2386, 0.2923, 0.6395], ["O", 0.0696, 0.2941, 0.7187], ["O", 0.8568, 0.2012, 0.9665], ["O", 0.3719, 0.7447, 0.6758], ["P", 0.8409, 0.3232, 0.9548], ["P", 0.6312, 0.0834, 0.7946], ["P", 0.1173, 0.841, 0.8351], ["O", 0.7068, 0.3155, 0.9653], ["O", 0.2363, 0.7435, 0.923], ["P", 0.3745, 0.0634, 0.707], ["O", 0.0319, 0.0106, 0.9647], ["O", 0.7145, 0.9013, 0.6939], ["O", 0.5367, 0.9776, 0.8166], ["O", 0.8872, 0.389, 0.5814], ["O", 0.5708, 0.4362, 0.7246], ["P", 0.577, 0.1763, 0.7467], ["O", 0.8072, 0.9988, 0.8381], ["O", 0.7489, 0.1894, 0.616], ["O", 0.1621, 0.1997, 0.6176], ["O", 0.0209, 0.8233, 0.8561], ["O", 0.4988, 0.3874, 0.8856], ["O", 0.14, 0.5845, 0.6108], ["O", 0.6764, 0.1107, 0.8569], ["O", 0.1844, 0.0118, 0.8214], ["O", 0.1823, 0.425, 0.5815], ["O", 0.4974, 0.6754, 0.7085], ["P", 0.4057, 0.3103, 0.7342], ["O", 0.0683, 0.2783, 0.9213], ["P", 0.532, 0.3396, 0.6392], ["O", 0.4773, 0.6463, 0.7693], ["O", 0.7895, 0.5993, 0.5851], ["P", 0.4806, 0.4164, 0.9121], ["O", 0.1761, 0.9848, 0.772], ["O", 0.4198, 0.4024, 0.7615], ["O", 0.6935, 0.711, 0.6164], ["O", 0.7055, 0.8063, 0.7907], ["O", 0.8654, 0.1187, 0.8825], ["P", 0.609, 0.5362, 0.9492], ["P", 0.3171, 0.6933, 0.9364], ["O", 0.4974, 0.2014, 0.6224], ["P", 0.4882, 0.1752, 0.5921], ["O", 0.5464, 0.9841, 0.9633], ["P", 0.6575, 0.7844, 0.7117], ["O", 0.2459, 0.9786, 0.7264], ["O", 0.249, 0.453, 0.6306], ["O", 0.6155, 0.8384, 0.5853], ["O", 0.85, 0.1597, 0.6591], ["O", 0.4847, 0.7896, 0.9302], ["O", 0.3609, 0.0014, 0.6813], ["O", 0.1564, 0.8714, 0.9643], ["O", 0.1985, 0.3598, 0.9634], ["O", 0.6161, 0.3041, 0.5813], ["P", 0.7126, 0.5658, 0.7308], ["O", 0.8813, 0.1602, 0.5799], ["P", 0.1526, 0.4486, 0.6092], ["P", 0.6376, 0.7265, 0.7664], ["O", 0.6515, 0.471, 0.6229], ["O", 0.3127, 0.6762, 0.9661], ["O", 0.5364, 0.0633, 0.7708], ["O", 0.2412, 0.1883, 0.7437]]}, "definitions": "The barrier for holes is the channel's valence edge less the insulator's, and that for electrons is the insulator's conduction edge less the channel's. By our own rule, the glass's valence edge passes over one filled level for every 20 anions, which in oxides usually puts it 0.2 to 0.7 eV under the highest, and with nitrogen can put it further. Its conduction edge passes over up to as many empty levels that are spread over fewer than ten atoms.", "run_times": ["r²SCAN and HSE06 on the channel's crystal (4 atoms): 11 s on 16 vCPUs (Intel Xeon).", "melt, quench and vibrations of the glass with PET-MAD, 6 runs (109 atoms): 1,980 to 2,245 s each on 4 vCPUs (AMD EPYC).", "r²SCAN relaxation of the glass in the DFT code, 6 runs (109 atoms): 402 to 866 s each on 16 vCPUs (AMD EPYC, Intel Xeon).", "levels of the glass in the DFT code, once with HSE06 and twice with dielectric-dependent PBE0, 6 runs (109 atoms): 242 to 1,075 s each on 16 vCPUs (AMD EPYC, Intel Xeon).", "melt and quench of the insulator on the channel with PET-MAD, 10 runs (293 atoms): 911 to 1,901 s each on 16 vCPUs (AMD EPYC, Intel Xeon).", "r²SCAN relaxation of the stack in the DFT code, 10 runs (383 atoms): 719 to 1,563 s each on 16 vCPUs (AMD EPYC, Intel Xeon)."]}